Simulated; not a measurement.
{"formula": "Cr3CAs", "space_group": "Cmcm", "property": "electric field gradients and quadrupole couplings", "method": {"name": "r²SCAN", "program": "dft", "known_error": "In our tests on 74 crystals, none a known magnet or with a U, 83 quadrupole couplings lay typically 10% from the measured ones, but small ones can be far off, and in four salts with nearly degenerate d orbitals Fe's Mössbauer splittings were mostly 1.6 to 3 times too large."}, "notes": ["The gradients are for atoms at rest. Vzz is the tensor's principal value of largest size. A coupling is the size of eQVzz/h, for the isotope's tabulated quadrupole moment Q (Stone, IAEA, INDC(NDS)-0833, 2021). A site's number counts its element's sites in the structure's order.", "The remaining notes are on the crystal's structure and ground state.", "r²SCAN puts the magnetic metals Cr, Fe and Co too low in energy beside many of their compounds, so one that has been made can seem unstable, most of all where that element is among its competing phases.", "r²SCAN can give a metal moments that are too large, or that the real one lacks, and can choose the wrong order.", "r²SCAN's large moments on Cr made several metals' volumes over 5% too large in our tests."], "caution": "Some of these results are doubtful; see the notes after them.", "values": {"sites": {"Cr1": {"Vzz_1e21_V_per_m2": -7.58, "asymmetry": 0.1, "isotope": "53Cr", "quadrupole_coupling_size_MHz": 27.5, "highest_NQR_line_MHz": 13.8}, "Cr2": {"Vzz_1e21_V_per_m2": -1.97, "asymmetry": 1.0, "isotope": "53Cr", "quadrupole_coupling_size_MHz": 7.16, "highest_NQR_line_MHz": 4.13}, "C": {"Vzz_1e21_V_per_m2": -1.32, "asymmetry": 0.1}, "As": {"Vzz_1e21_V_per_m2": -2.07, "asymmetry": 0.9, "Vzz_axis": "along a", "isotope": "75As", "quadrupole_coupling_size_MHz": 15.6, "highest_NQR_line_MHz": 8.78}}}, "structure": {"cell": {"a": 3.228, "b": 10.407, "c": 7.49}, "sites": [["Cr", "4c", 0, 0.0579, 0.25], ["Cr", "8f", 0, 0.3804, 0.0621], ["C", "4a", 0, 0, 0], ["As", "4c", 0, 0.7413, 0.25]], "relaxed_in": "r²SCAN", "starting_structure": "a calculated one from the Materials Project"}, "ground_state": {"method": "r²SCAN", "program": "dft", "energy_above_hull_meV_per_atom": 57, "magnetic_order": "ferrimagnetic"}, "notes_on_the_results": {"notes": ["By Löwdin's projections, As's p orbital along the axis of Vzz holds 1.30 electrons, and the two across it 1.32 each on average. These counts move charge from anions to cations, so they compare only between sites with like neighbours, and to about 0.03 electron. In our tests an imbalance of under 0.2 electron followed the gradient poorly.", "At Cr1, Cr2 and C, a coarser mesh of k-points may change the gradient by up to a quarter, or by 0.04 × 10²¹ V/m² where it is small.", "The gradients are those of the magnetic state, whose order, uneven filling of the orbitals or slight distortion can give a site a gradient or an asymmetry that the structure's symmetry forbids. Where it makes a site's atoms differ, the largest is given. Vzz runs from −1.97 to +1.64 at Cr2. An NQR line leaves out the hyperfine field of that order, which would split it.", "Where the asymmetry is near 1, Vzz's sign and axis say little.", "The remaining notes are on the crystal's structure and ground state.", "In its magnetic order, a distortion shifts atoms by up to 0.03 Å, which is averaged out in the structure that is given."]}, "run_times": {"this_property": ["r²SCAN single point with electric field gradients, 2 runs (10 atoms, spin-polarised): 66 s (1,470 k-points) and 5.0 min (3,456 k-points) on 16 vCPUs.", "r²SCAN single point (10 atoms, 750 k-points, spin-polarised): 39 s on 16 vCPUs (AMD EPYC).", "Together these used 1.8 vCPU-hours."]}}